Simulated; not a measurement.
{"formula": "MnPO4", "space_group": "C2/c", "property": "dielectric response", "method": {"name": "r²SCAN+U (U = 1.7 eV on Mn) finite displacements for the vibrations and the Born charges, by forces and Berry phases, and HSE06 perturbation theory for the electronic permittivity, at 0 K, in its magnetic order", "program": "dft", "known_error": "In our tests of this method on magnetic insulators in which HSE06 gave a value, most of them with a U, the electronic permittivity was typically 5% from the measured one (12 crystals, whose mean errors reached 10%), and the static one typically 7% (15, many measured at room temperature, whose mean errors reached 21%)."}, "notes": ["Perturbation theory here doesn't take r²SCAN with spin, so the electronic permittivity is HSE06's, on the same structure.", "The indices and the reflectance, at normal incidence, hold well below the gap and above the vibrations, and the polarisability is by Clausius and Mossotti's relation. A single permittivity is a mean over directions, and the single index and the reflectance follow from the mean electronic permittivity. The principal indices are listed lowest first, and the birefringence is their spread.", "Tensors have x along a and y in the plane of a and b, and a Born tensor is that of the atom at its site's listed position, with a row for each direction of the field. An element's sites are numbered in the structure's order.", "The listed frequencies are harmonic, at Γ and transverse, with each degenerate set given once. Stability away from Γ wasn't calculated.", "The remaining notes are on the crystal's structure and ground state.", "In our tests on oxides, the gap in r²SCAN with a U missed measured ones by 0.5 eV on average, and was about as often too wide as too narrow.", "r²SCAN+U can choose the wrong magnetic order, or give one to a crystal that really has none."], "caution": "Some of these results are doubtful; see the notes after them.", "structure": {"cell": {"a": 5.284, "b": 7.711, "c": 6.525, "beta": 95.71}, "sites": [["Mn", "4a", 0, 0, 0], ["P", "4e", 0, 0.3463, 0.25], ["O", "8f", 0.0032, 0.2389, 0.0546], ["O", "8f", 0.2401, 0.4643, 0.2676]], "relaxed_in": "r²SCAN+U (U = 1.7 eV on Mn)", "starting_structure": "a calculated one from the Alexandria database"}, "values": {"static_permittivity": 8.68, "electronic_permittivity": 3.57, "ionic_permittivity": 5.11, "refractive_index": 1.89, "principal_refractive_indices": [1.755, 1.953, 1.958], "birefringence": 0.203, "reflectance_below_the_gap": 0.095, "electronic_polarisability_Å3_per_formula_unit": 7.29, "static_permittivity_tensor": [[9.65, 0, -0.81], [0, 7.5, 0], [-0.81, 0, 8.9]], "electronic_permittivity_tensor": [[3.36, 0, 0.36], [0, 3.83, 0], [0.36, 0, 3.53]], "born_charges_e": [{"site": "Mn", "mean": 3.38, "tensor": [[2.79, -0.31, 0.53], [-0.32, 3.8, -0.34], [0.31, 0.76, 3.54]]}, {"site": "P", "mean": 4.41, "tensor": [[4.7, 0, -0.04], [0, 4.69, 0], [0.89, 0, 3.84]]}, {"site": "O1", "mean": -1.87, "tensor": [[-1.01, 0.11, 0.13], [0.1, -2.7, -1.07], [0.05, -1.07, -1.9]]}, {"site": "O2", "mean": -2.02, "tensor": [[-2.74, -0.92, -0.38], [-1.03, -1.55, -0.23], [-0.65, -0.28, -1.79]]}], "infrared_active_frequencies_cm-1": [149, 163, 193, 216, 237, 306, 332, 373, 445, 471, 527, 533, 565, 665, 923, 956, 1035, 1043], "permittivity_that_each_adds": [0.01, 1.16, 0.17, 0.51, 0.0, 0.13, 0.66, 0.16, 0.55, 0.01, 0.47, 0.03, 0.0, 0.08, 0.51, 0.17, 0.27, 0.22], "other_optical_frequencies_cm-1": [145, 221, 249, 286, 295, 413, 425, 472, 533, 545, 658, 927, 960, 1034, 1134], "highest_polar_longitudinal_frequency_cm-1": 1192}, "measured": ["Measured on MnPO4 (purpurite, Pnma): refractive index 1.92 (single crystal, at 589 nm, greatest principal value).", "Measured on MnPO4 (purpurite, Pnma): refractive index 1.85 (single crystal, at 589 nm, least principal value).", "Measured on MnPO4 (purpurite, Pnma): size of the birefringence 0.07 (at 589 nm)."], "ground_state": {"method": "r²SCAN+U", "program": "dft", "energy_above_hull_meV_per_atom": 0, "magnetic_order": "ferromagnetic"}, "notes_on_the_results": {"notes": ["Of the 5.11 that the ions add to the mean permittivity, 1.16 comes from the vibration at 163 cm⁻¹ (kinetic energy 66% Mn and 27% O), 0.66 from that at 332 cm⁻¹ (50% Mn and 42% O) and 0.55 from that at 445 cm⁻¹ (67% O and 31% Mn). The polar vibrations' mean frequency, weighted by what each adds and taken over inverse squares, is 263 cm⁻¹.", "The lowest optical vibration's kinetic energy is 80% O and 20% P, and the highest one's 60% O and 40% P.", "Where the gap without exact exchange is narrow or closed, as it is here, HSE06's electronic permittivity can be far off.", "The structure's symmetry forbids piezoelectricity.", "For comparison, the crystal was relaxed again and calculated wholly in PBEsol, with a U of 3.9 eV on Mn. Its volume there is 0.8% larger. Its gap on the k-mesh is then 0.98 eV. That gives a mean electronic permittivity of 4.61 and a static one of 9.83, with the lowest vibration at 134 cm⁻¹. That relaxation, and any run in PBEsol with phonons or Berry phases, count in this record's times, but not in its values.", "The remaining notes are on the crystal's structure and ground state.", "The gap depends on the magnetic order: on the k-points of the final runs in r²SCAN+U, an order with opposed spins at +5.0 meV per Mn has a gap about 0.4 eV wider than the given order's."]}, "run_times": {"this_property": ["r²SCAN+U finite-difference Γ-point phonons with their ground state (12 atoms, 160 k-points, spin-polarised): 3.0 min on 16 vCPUs (Intel Xeon).", "r²SCAN+U single point with Berry-phase polarisation, 20 runs (12 atoms, 384 k-points, spin-polarised): 17 to 62 s each on 16 vCPUs, summing to 12 min.", "HSE06 single point (12 atoms, 60 k-points, spin-polarised): 1.9 min on 16 vCPUs (Intel Xeon).", "HSE06 DFPT permittivity and Born charges with their ground state (12 atoms, 60 k-points, further k-points of its own for the field's response, spin-polarised): 3.6 min on 32 vCPUs (Intel Xeon).", "PBEsol+U single point, 5 runs (12 atoms, spin-polarised): from 6 s (45 k-points, light settings) to 24 s (294 k-points) on 4 vCPUs (AMD EPYC), summing to 54 s.", "PBEsol+U search for the lowest filling of the orbitals, 2 runs (12 atoms, 18 k-points, spin-polarised, light settings): 4 to 5 s each on 4 vCPUs (AMD EPYC).", "PBEsol+U relaxation (12 atoms, 75 k-points, spin-polarised, 6 steps): 8 s on 16 vCPUs (AMD EPYC).", "PBEsol+U single point with band energies, 3 runs (12 atoms, 294 k-points, spin-polarised): from 9 s (bands at 30 k-points) to 13 s (bands at 230 k-points) on 16 vCPUs (AMD EPYC), summing to 33 s.", "PBEsol+U DFPT Γ-point phonons, permittivity and Born charges with their ground state (12 atoms, 160 k-points, further k-points of its own for the field's response, spin-polarised): 3.0 min on 16 vCPUs (Intel Xeon).", "Together these used 7.5 vCPU-hours."]}}